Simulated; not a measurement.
{"formula": "BaSrCa2Au4", "space_group": "R-3m", "property": "plasma frequency and Fermi velocity", "method": {"name": "r²SCAN", "program": "Our DFT code and BoltzTraP2 26.3.1", "known_error": "In our tests on 28 metals, its plasma frequencies missed the measured ones by 13% in the median and were mostly too high, most of all in the magnets Fe and FeSn, at 1.7 and 2.6 times the measured."}, "notes": ["BoltzTraP2 interpolated the bands from 256 irreducible k-points. The sums over the Fermi surface are at 300 K, without spin–orbit coupling. The plasma frequency is Drude's, unscreened. All electrons are taken to have one mean free path λ, which isn't calculated. Correlations that make electrons heavier are left out."], "values": {"plasma_frequency_eV": 3.7, "rms_fermi_velocity_1e5_m_per_s": 5.15, "resistivity_times_mean_free_path_1e-16_ohm_m2": 19.9, "lowest_plasma_frequency_eV": 3.11, "highest_plasma_frequency_eV": 3.97, "resistivity_times_mean_free_path_along_best_axis_1e-16_ohm_m2": 17.2, "resistivity_times_mean_free_path_along_worst_axis_1e-16_ohm_m2": 29.1}, "structure": {"cell": {"a": 5.047, "c": 30.831}, "sites": [["Ba", "3a", 0, 0, 0], ["Sr", "3b", 0, 0, 0.5], ["Ca", "6c", 0, 0, 0.2445], ["Au", "6c", 0, 0, 0.1138], ["Au", "6c", 0, 0, 0.3959]], "relaxed_in": "r²SCAN", "starting_structure": "a calculated one from the Alexandria database"}, "ground_state": {"method": "r²SCAN", "program": "our DFT code", "energy_above_hull_meV_per_atom": 77, "magnetic_order": "none"}, "repeats": [{"of": "a sum over the Fermi surface", "report": ["Fermi surface at 300 K, on the structure that our DFT code relaxed, by BoltzTraP2 on VASP's bands in r²SCAN without spin–orbit coupling.", "The plasma frequency is 3.97 eV in the ab plane and 3.11 along c, with a root mean square of 3.71. The root-mean-square velocity is 5.17 × 10⁵ m/s. On its own k-mesh and at 300 K, this sum has 0.56 states per eV and atom at the Fermi level.", "With one mean free path for all electrons, the resistivity times that path is 17.2 × 10⁻¹⁶ Ω m² in the ab plane and 29.2 along c, with a harmonic mean of 19.9.", "Each run chooses its own uniform k-mesh, which here has 2,700 points, so part of any difference from another run may be the mesh's."], "run_times": {"this_calculation": ["BoltzTraP2, band interpolation and Boltzmann transport, 3 runs (8 atoms, 4 bands): from 4 s (48 irreducible k-points) to 5 s (256 irreducible k-points) on 4 vCPUs (Intel Xeon), summing to 13 s."]}}], "notes_on_the_results": {"notes": ["The plasma frequency is 3.97 eV in the ab plane and 3.11 along c, with a root mean square of 3.70. On their own k-mesh, these sums have 0.56 states per eV and atom at the Fermi level.", "The resistivity times λ is 17.2 × 10⁻¹⁶ Ω m² in the ab plane and 29.1 along c, with a harmonic mean of 19.9."]}, "run_times": {"this_property": ["Our DFT code, r²SCAN single point with band energies (8 atoms, 242 k-points, bands at 48 k-points): 14 s on 4 vCPUs (AMD EPYC).", "Our DFT code, r²SCAN single point with band energies, 4 runs (8 atoms, 242 k-points): from 8 s (bands at 132 k-points) to 20 s (bands at 320 k-points) on 16 vCPUs (AMD EPYC), summing to 63 s.", "BoltzTraP2, band interpolation and Boltzmann transport, 3 runs (8 atoms, 4 bands): from 4 s (48 irreducible k-points) to 6 s (256 irreducible k-points) on 4 vCPUs (Intel Xeon), summing to 14 s.", "Together these used 19 vCPU-minutes."]}}